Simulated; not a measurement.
{"formula": "Rb4LiNp3O12", "space_group": "I4/mmm", "property": "orbital make-up of the electronic states", "method": {"name": "r²SCAN+U (U = 1 eV on Np), with Löwdin's projections of the states", "program": "dft", "known_error": "We haven't tested it with a U on an f shell, and without a U another choice of orbitals often changes a share by 10 to 60% of itself, and typically moves a centre by 0.1 eV, or by 0.3 for an early metal's d and 0.7 for a metal's p."}, "notes": ["The DFT code projects the states on free atoms' orbitals, made orthogonal by Löwdin's method, and our own script averages over energy, so counts and shares are approximate.", "A shell's centre is the mean energy of the middle 80% of its filled states, over all its element's atoms, and its marks are the means around their 10% and 90% points. Its count includes its share of the bonds, so a formally empty shell has one too.", "What a shell has below the lowest energy that is counted, as in the 2s bands of N, O and F, is left out, so its count can be short.", "Energies are from the valence-band top, and states are counted down to −12 eV, or −17 for Rb 4p. A shell may have gaps between its marks, so its centre is a mean and needn't be a level. Weight in a distant band can pull a mark far out, and the centre too.", "The U lowers the filled states of the shell that it acts on and raises the empty ones, so these figures depend on its size.", "In reality the 5f states of Np are much changed by spin–orbit coupling and by correlation, which are left out, so their figures are only a rough guide.", "The shares of the highest filled and the lowest empty state are means over any states that are degenerate with them. Those within 0.3 eV can differ, since a flatter band nearby can outweigh that state.", "The rest of the states lies in shells that aren't named, such as most elements' outer s, or in no orbital, as between the atoms. Most metals' empty p shells aren't projected on, so their neighbours' counts and shares take in part of that weight.", "The d shell of Np is wide enough to take in part of the neighbours' states, so its weight in the filled states can be too high.", "These states are calculated without spin–orbit coupling, which would split Rb 4p.", "The remaining notes are on the crystal's structure and ground state.", "The ground state's moments on neptunium are the spins alone, without the orbital moments that spin–orbit coupling brings. The real moments on neptunium, and their order, may be quite different, or they may vanish.", "With spin–orbit coupling a gap in r²SCAN+U is usually too narrow, so it needn't be nearer the real one than the gap without.", "r²SCAN+U can choose the wrong magnetic order, or give one to a crystal that really has none.", "With a U, an order of the f orbitals can distort a crystal far more than it really does."], "caution": "The crystal's structure or ground state is in some doubt; see the notes after the results.", "values": {"filled_shells": {"Rb 4p": {"electrons_per_atom": 5.9, "centre_eV": -8.68, "lower_mark_eV": -8.8, "upper_mark_eV": -8.3}, "Np 6d": {"electrons_per_atom": 1.7, "centre_eV": -3.02, "lower_mark_eV": -5.2, "upper_mark_eV": -1.8}, "Np 5f": {"electrons_per_atom": 3.6, "centre_eV": -1.5, "lower_mark_eV": -2.7, "upper_mark_eV": 0.0}, "O 2p": {"electrons_per_atom": 4.6, "centre_eV": -1.95, "lower_mark_eV": -3.4, "upper_mark_eV": -0.4}}, "shares_within_0.3_eV_of_the_valence_band_top_percent": {"O 2p": 62, "Np 5f": 33, "the rest": 5}, "shares_within_0.3_eV_of_the_conduction_band_bottom_percent": {"Np 5f": 100}, "shares_of_the_highest_filled_state_percent": {"O 2p": 75, "Np 5f": 16, "Np 6d": 1, "the rest": 8}, "shares_of_the_lowest_empty_state_percent": {"Np 5f": 100}}, "structure": {"cell": {"a": 8.621, "c": 8.605}, "sites": [["Rb", "8f", 0.25, 0.25, 0.25], ["Li", "2a", 0, 0, 0], ["Np", "2b", 0, 0, 0.5], ["Np", "4c", 0, 0.5, 0], ["O", "4d", 0, 0.5, 0.25], ["O", "4e", 0, 0, 0.282], ["O", "8i", 0.2825, 0, 0], ["O", "8j", 0.2574, 0.5, 0]], "relaxed_in": "r²SCAN+U (U = 1 eV on Np)", "starting_structure": "a calculated one from the Alexandria database"}, "ground_state": {"method": "r²SCAN+U", "program": "dft", "energy_above_hull_meV_per_atom": 13, "magnetic_order": "antiferromagnetic"}, "notes_on_the_results": {"notes": ["The highest energy at which Rb 4p holds most of the states is −8.49 eV, and the next band begins 4.35 eV above that.", "The remaining notes are on the crystal's structure and ground state.", "The crystal's relaxation began in space group Im-3m with 20 atoms in the primitive cell, and didn't keep that symmetry.", "The electrons with a U may settle in several states, and this is the lowest that a search found in this cell."]}, "run_times": {"this_property": ["r²SCAN+U single point with density of states (20 atoms, 4×4×4 k-mesh, 9×9×9 k-mesh for the density of states, spin-polarised): 90 s on 16 vCPUs (Intel Xeon)."]}}